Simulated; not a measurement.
{"formula": "Sr4Se3S", "space_group": "R-3m", "property": "point defect", "of": {"defect": "S vacancy"}, "method": {"name": "HSE06 supercell at one k-point, with the atoms held where r²SCAN+rVV10 left them after a search in PBEsol, and corrected for its size", "program": "VASP 6.6.1, with our DFT code for the band gap and the permittivities, and pydefect 0.10.1 for the correction", "known_error": "Seven anion vacancies' levels were 0.5 eV from measured ones on average."}, "notes": ["Charges from +2 to 0 were calculated, in a supercell of 56 atoms whose images lie 11.6 Å apart. There, at one mean-value k-point, away from Γ, VASP relaxed six defect structures with PBEsol, and then, with r²SCAN+rVV10, the best at each charge that the defect held. A relaxation stops, often at its first step in the second functional, once it is predicted to gain under 4 meV more in the first or 8 meV in the second, and that gain is counted. One that runs out of steps may have up to 50 meV left. The size correction (after Kumagai and Oba) uses a static permittivity of 10.2.", "The remaining notes are on the crystal's structure and ground state.", "The gap in r²SCAN+rVV10 is typically 20 to 30% too narrow, by our tests."], "caution": "Some of these results are doubtful; see the notes after them.", "structure": {"cell": {"a": 4.373, "c": 42.869}, "sites": [["Sr", "6c", 0, 0, 0.127], ["Sr", "6c", 0, 0, 0.3757], ["Se", "3a", 0, 0, 0], ["Se", "6c", 0, 0, 0.2486], ["S", "3b", 0, 0, 0.5]], "relaxed_in": "r²SCAN+rVV10", "starting_structure": "a calculated one from the Materials Project"}, "values": {"host_band_gap_eV": 3.09, "stable_charges": [2, 1, 0], "further_charges_may_be_stable": true, "transition_levels": [{"charges": "+2/+1", "above_valence_band_eV": 1.38, "below_conduction_band_eV": 1.71}, {"charges": "+1/0", "above_valence_band_eV": 2.5, "below_conduction_band_eV": 0.59}]}, "ground_state": {"method": "r²SCAN+rVV10", "program": "our DFT code", "energy_above_hull_meV_per_atom": 4, "magnetic_order": "none"}, "notes_on_the_results": {"notes": ["VASP then ran HSE06 on three of the defect's structures and on the perfect cell, with the atoms held. Those are the states that were stable in r²SCAN or might become so, and the hybrid hasn't tested any other charge. The valence-band top is the perfect cell's highest level, moved by r²SCAN's step from its k-point to the true top, and the gap of 3.1 eV is HSE06's by our DFT code.", "As the Fermi level rises through the gap, the defect's charge goes from +2 to +1, then 0. (+2/+1) lies 1.38 eV above the valence-band top and 1.71 eV below the conduction-band bottom. (+1/0) lies 2.50 eV above the valence-band top and 0.59 eV below the conduction-band bottom. No negative state was found to be stable in the gap.", "Counting from the valence-band top, the study from r²SCAN+rVV10's energies, in the same gap, has (+2/+1) at 1.24 eV; (+1/0) at 2.50 eV.", "At a charge of +2, its 6 nearest Sr (at first 3.04 Å away) move about 0.3 Å outwards. At a charge of +1, with one unpaired electron and 64% of the atoms' spin on six Sr, its 6 nearest Sr (at first 3.04 Å away) move about 0.15 Å outwards. At a charge of 0, its 6 nearest Sr (at first 3.04 Å away) move about 0.05 Å outwards.", "No run was made at a negative charge, since the search stops where PBEsol shows no level of the defect's own for more electrons, so such a state isn't ruled out.", "HSE06 often makes so wide a gap too narrow, by a few tenths of an eV or, in the widest, by over 2 eV, so levels may lie further from one edge or both than is given, and one just inside the true gap may be missed."]}, "run_times": {"this_property": ["Our DFT code, r²SCAN single point, 2 runs (8 atoms): 5 s (49 k-points) and 12 s (196 k-points) on 4 vCPUs (AMD EPYC).", "Our DFT code, r²SCAN single point with band energies, 2 runs (8 atoms, 49 k-points): 9 s (bands at 9 k-points) and 11 s (bands at 41 k-points) on 4 vCPUs (AMD EPYC).", "Our DFT code, HSE06 single point with band energies (8 atoms, 49 k-points, bands at 1 k-point): 26 s on 16 vCPUs (AMD EPYC).", "Our DFT code, r²SCAN single point with band energies (8 atoms, 100 k-points, bands at 4 k-points): 16 s on 4 vCPUs (Intel Xeon).", "Our DFT code, r²SCAN DFPT Γ-point phonons, permittivity and Born charges with their ground state (8 atoms, 49 k-points, further k-points of its own for the field's response): 14 s on 16 vCPUs (AMD EPYC).", "pydefect, finite-size charge corrections, 8 runs: 2 to 3 s each on 4 vCPUs, summing to 20 s.", "Its runs, timed or not, include those on the perfect crystal, and the semilocal search for the defect's structures."]}}